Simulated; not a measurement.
{"formula": "Ba3SnO", "space_group": "Pm-3m", "property": "Bader charges", "method": {"name": "r²SCAN+rVV10, with Bader's analysis of the density", "program": "our DFT code", "known_error": "In our tests on over 100 crystals, our DFT code's and VASP's mean charges of an element differed by 0.01 e in the median, and by about 0.3 e at most, in perchlorates, where our DFT code's match a calculation with all the electrons."}, "notes": ["A Bader charge is not an oxidation state: in a salt it's usually smaller, and in an alloy it also counts how the atoms share the space.", "Our own script averages the atoms' charges, and gives any maximum of the density on a bond between two like atoms of a non-metal or metalloid to those atoms.", "Electrons between the atoms, as in an electride, count as an atom's unless the density has a maximum there.", "The values leave out spin–orbit coupling."], "caution": "The crystal's structure or ground state is in some doubt; see the notes after the results.", "structure": {"cell": {"a": 5.436}, "sites": [["Ba", "3c", 0, 0.5, 0.5], ["Sn", "1a", 0, 0, 0], ["O", "1b", 0.5, 0.5, 0.5]], "relaxed_in": "r²SCAN+rVV10", "starting_structure": "a measured one from the Crystallography Open Database"}, "values": {"mean_charges_e": {"Ba": 1.22, "Sn": -2.16, "O": -1.49}, "mean_basin_volumes_Å3": {"Ba": 28.9, "Sn": 57.8, "O": 16.1}}, "ground_state": {"method": "r²SCAN+rVV10", "program": "our DFT code", "energy_above_hull_meV_per_atom": 0, "magnetic_order": "none"}, "notes_on_the_results": {"notes": ["The remaining notes are on the crystal's structure and ground state.", "The ground state's bands, in r²SCAN+rVV10, touch or overlap only slightly, and that functional can close a real gap."]}, "run_times": {"this_property": ["Our DFT code, r²SCAN+rVV10 single point with Bader charges (5 atoms, 9×9×9 k-mesh): 12 s on 4 vCPUs (AMD EPYC)."]}}